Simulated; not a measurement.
{"formula": "MnSeO4", "space_group": "Cmcm", "property": "altermagnetism and spin splitting", "method": {"name": "r²SCAN+U (U = 1.7 eV on Mn)", "program": "dft", "known_error": "Its classing of a given order agreed with a second analysis for all 137 antiferromagnets in our tests, and r²SCAN overstated the largest splitting by 40% in the one metal that we set against photoemission (Yang et al., arXiv:2405.12575)."}, "notes": ["A mean splitting is over a k-mesh with points where symmetry allows no splitting, which in our tests made it typically 5% too low, and can hide most of a small one.", "The remaining notes are on the crystal's structure and ground state.", "In our tests on oxides of divalent Mn or Ni, the gap in r²SCAN with a U was mostly too narrow, by up to 1.8 eV.", "r²SCAN+U can choose the wrong magnetic order, or give one to a crystal that really has none."], "values": {"is_altermagnet": true, "largest_spin_moment_within_a_sphere_μB": 4.21, "wave_type": "d", "mean_splitting_in_the_top_1_eV_of_filled_states_eV": 0.011, "mean_splitting_in_the_bottom_1_eV_of_empty_states_eV": 0.048, "largest_splitting_in_those_filled_states_eV": 0.071, "is_clearly_below_other_sorts_of_order": true, "best_other_order_less_best_altermagnet_meV_per_magnetic_atom": 2.5}, "measured": ["Measured: ordered moment 4.76 μB (α, NiSO4 type, for Mn, 5 K, neutron diffraction)."], "structure": {"cell": {"a": 5.565, "b": 8.361, "c": 6.816}, "sites": [["Mn", "4a", 0, 0, 0], ["Se", "4c", 0, 0.3539, 0.25], ["O", "8f", 0, 0.2485, 0.0489], ["O", "8g", 0.2436, 0.4706, 0.25]], "relaxed_in": "r²SCAN+U (U = 1.7 eV on Mn)", "starting_structure": "a calculated one from the Materials Project"}, "ground_state": {"method": "r²SCAN+U", "program": "dft", "energy_above_hull_meV_per_atom": 60, "magnetic_order": "antiferromagnetic"}, "notes_on_the_results": {"notes": ["In the calculated order, spins are opposed in all of the Mn–Mn pairs at 3.41 Å. The real crystal's pattern can be another.", "It is an altermagnet, of d-wave type. No translation or inversion takes one spin's atoms to the other's, but a twofold rotation does. So the two spins' bands are split, with a sign that changes across two surfaces through Γ. Of the orders that were searched, the best that isn't an altermagnet lies 2.5 meV per Mn higher. That compares the best order of each sort on the structure and k-points of the search's rougher runs, and so leaves out what each gains by relaxing. An order that alternates from cell to cell is no altermagnet. For each of the 5 distinct ways to double the cell, the one that is most like this order was also run, with no atom moved from this order's own relaxed structure. The lowest of those, which alternates across the (110) planes, lies 2.6 meV per Mn higher. The energy that is given for the best other order counts the lowest of the doubled cells too.", "The splittings leave out spin–orbit coupling, and are between each band and the same band of the other spin at its k-point. The largest splitting found in the top 1 eV of the filled states is 0.071 eV, between −0.34 and −0.27 eV from the valence top, at a point near k = (0, 0.5, 0.2). Bands are paired in order of energy, which understates a splitting where they cross. Here k is in the reciprocal axes of the conventional cell."]}, "run_times": {"this_property": ["r²SCAN+U single point, 6 runs (spin-polarised): from 12 s (12 atoms, 192 k-points) to 21 s (24 atoms, 96 k-points) on 16 vCPUs (AMD EPYC), summing to 95 s."]}}